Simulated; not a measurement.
{"formula": "(NH4)2Ni(SO4)2·6H2O", "space_group": "P2_1/c", "property": "relaxed structure and formation energy", "method": {"name": "r²SCAN+U+rVV10 (U = 2.4 eV on Ni)", "program": "dft", "known_error": "On molecular and organic crystals with hydrogen in our tests, none with a Hubbard U, it put 14 formation energies 0.1 eV per atom below their measured enthalpies, and made volumes 5% too small, on average. Its competing phases and elements may have used any of our builds. Put on one zero, their energies agreed within 0.13 meV per atom in nine of ten, but about one magnetic run in fifty ended in another state."}, "notes": ["The hull is built from a list of measured and predicted phases of these elements, in the same method. Most of those were relaxed by a learned potential and then loosely by DFT, which in a few left the potential's cell as it was.", "The energies of the metals with a U, and of O₂, F₂ and Cl₂, each have a shift that is fitted to measured formation enthalpies.", "The formation energy leaves out zero-point energy, which matters with so much hydrogen, and in our tests those of compounds rich in N–H bonds lay 0.06 to 0.19 eV per atom below their measured enthalpies.", "A label such as H1 counts that element's sites, in the structure's order.", "Our list of phases has no other structure of this formula, so none was compared.", "In our tests on oxides of divalent Mn or Ni, the gap in r²SCAN with a U was mostly too narrow, by up to 1.8 eV.", "r²SCAN+U+rVV10 can choose the wrong magnetic order, or give one to a crystal that really has none."], "caution": "Some of these results are doubtful; see the notes after them.", "values": {"formation_energy_eV_per_atom": -1.11, "energy_above_hull_meV_per_atom": 0, "band_gap_eV": 5.14, "gap_is_direct": false, "least_direct_gap_eV": 5.48, "density_g_per_cm3": 2.01, "volume_Å3_per_atom": 8.35, "magnetic_order": "ferromagnetic", "kind_of_order_is_decided_in_this_method": false, "net_moment_μB_per_formula_unit": 2.0, "dimensions_of_bonding": 0, "is_polar": false, "nearest_neighbours_Å": {"H–O": 0.98, "N–H": 1.02, "S–O": 1.47, "Ni–O": 2.04}, "neighbours": {"N": "4 H (1 at 1.02 and 3 at 1.03 Å)", "H1, H3, H5 and H7": "1 O at 0.98 Å, facing 1 O at 1.75 to 1.84 Å (O–H···O 164 to 175°)", "H2 and H6": "1 O at 0.98 to 0.99 Å, facing 1 O at 1.68 to 1.72 Å (O–H···O 168 to 177°)", "H4, H8, H9 and H10": "1 N at 1.02 to 1.03 Å, facing 1 O at 1.79 to 1.97 Å (N–H···O 155 to 173°)", "Ni": "6 O (2 at 2.04, 2 at 2.06 and 2 at 2.07 Å) [NiO₆ octahedron]", "S": "4 O (1 at 1.47 and 3 at 1.49 Å)", "O1, O3 and O5": "2 H at 0.98 to 0.99 Å (105 to 108° apart) and 1 Ni at 2.04 to 2.07 Å", "O2, O4, O6 and O7": "1 S at 1.47 to 1.49 Å"}, "lowest_mixture_of_other_formulas": [{"formula": "NiSO4·6H2O", "space_group": "P4_32_12", "share_of_atoms": 0.615, "formation_energy_eV_per_atom": -1.21}, {"formula": "(NH4)2SO4", "space_group": "Pna2_1", "share_of_atoms": 0.385, "formation_energy_eV_per_atom": -0.934, "structure_is_from": "the Materials Project"}], "energy_above_that_mixture_meV_per_atom": -6}, "measured": ["Measured at 298 K: a = 6.244 Å, b = 12.469 Å, c = 9.195 Å and β = 106.98° (Tahirov et al., Acta Crystallographica C, 1994; COD 2009678). The relaxed volume is 4.8% smaller. In the measured cell, the relaxed fractional coordinates put every atom within 0.26 Å of its measured place.", "Measured: density 1920 kg/m³ (293 K).", "Measured: density 1.923 g/cm³ (given as specific gravity).", "Measured: density 1.92 g/cm³ (nickelboussingaultite).", "Measured: volume 8.77 Å³/atom (diffraction)."], "structure": {"cell": {"a": 6.224, "b": 12.199, "c": 8.986, "beta": 107.29}, "sites": [["N", "4e", 0.356, 0.1602, 0.6447], ["H", "4e", 0, 0.1877, 0.8616], ["H", "4e", 0.0558, 0.5958, 0.7667], ["H", "4e", 0.0908, 0.1185, 0.2578], ["H", "4e", 0.1924, 0.1703, 0.5767], ["H", "4e", 0.3167, 0.0868, 0.2216], ["H", "4e", 0.3213, 0.6456, 0.5252], ["H", "4e", 0.3416, 0.5546, 0.4097], ["H", "4e", 0.3803, 0.079, 0.6783], ["H", "4e", 0.392, 0.2095, 0.7413], ["H", "4e", 0.4576, 0.1811, 0.5768], ["Ni", "2a", 0, 0, 0], ["S", "4e", 0.2644, 0.629, 0.0848], ["O", "4e", 0.0402, 0.1131, 0.8396], ["O", "4e", 0.0549, 0.6743, 0.1082], ["O", "4e", 0.1597, 0.109, 0.174], ["O", "4e", 0.2137, 0.559, 0.946], ["O", "4e", 0.3037, 0.5664, 0.5067], ["O", "4e", 0.3884, 0.5641, 0.2242], ["O", "4e", 0.4117, 0.722, 0.0684]], "relaxed_in": "r²SCAN+U+rVV10 (U = 2.4 eV on Ni)", "before_relaxation": {"source": "a measured one from the Crystallography Open Database", "space_group": "P2_1/c", "cell": {"a": 6.244, "b": 12.469, "c": 9.195, "beta": 106.98}, "sites": [["N", "4e", 0.3559, 0.1531, 0.6349], ["H", "4e", 0.002, 0.177, 0.864], ["H", "4e", 0.053, 0.594, 0.76], ["H", "4e", 0.1, 0.118, 0.245], ["H", "4e", 0.211, 0.165, 0.577], ["H", "4e", 0.315, 0.088, 0.214], ["H", "4e", 0.319, 0.638, 0.533], ["H", "4e", 0.332, 0.56, 0.413], ["H", "4e", 0.374, 0.081, 0.664], ["H", "4e", 0.403, 0.195, 0.725], ["H", "4e", 0.453, 0.17, 0.579], ["Ni", "2a", 0, 0, 0], ["S", "4e", 0.2611, 0.6367, 0.0923], ["O", "4e", 0.0343, 0.1097, 0.8399], ["O", "4e", 0.0517, 0.6776, 0.1167], ["O", "4e", 0.1621, 0.1068, 0.1681], ["O", "4e", 0.2136, 0.5754, 0.951], ["O", "4e", 0.2993, 0.5667, 0.502], ["O", "4e", 0.3791, 0.5669, 0.2211], ["O", "4e", 0.4102, 0.7278, 0.0857]]}}, "notes_on_the_results": {"notes": ["DFT reaches this structure both by itself and after a learned potential has taken the relaxation's first steps. No distortion of lower symmetry was looked for, except any that an order of spins or orbitals brings, so the crystal may be unstable against one.", "The lowest orders that were compared lie within 1 meV per magnetic atom of each other, so in this method the crystal would order only below about 10 K, if at all, unless other pairs of spins couple more strongly.", "The strongest bonds, judged by their lengths, form separate NiO₆H₁₂, NH₄ and SO₄ groups, and the shortest contact between those is H–O at 1.68 Å. Between atoms other than H it is O–O at 2.67 Å.", "The formation energy is relative to N₂ molecules, H₂ molecules, Ni's fitted energy, orthorhombic S₈ and O₂'s fitted energy.", "The relaxed crystal is itself among the listed phases, one from the Materials Project, and the Materials Project or the COD lists a sample in its space group.", "The magnetic order is undecided, since the lowest states are too close to rank with confidence.", "Occupations of the d shells' natural orbitals, out of 1 for each spin, with U = 2.4 eV on Ni: Ni, majority 1.00 × 5 and minority 1.00 × 3, 0.13, 0.12.", "The band gap runs from the top of the valence bands at the zone-boundary point k = (0.5, 0, 0) in the majority spin to the bottom of the conduction bands at Γ in the other. The least direct gap within one spin lies at Γ. Here k is in the reciprocal axes of the conventional cell."]}, "run_times": {"relaxation_and_ground_state": ["The learned potential PET-OMat, first guess at the structure, which DFT may not use (78 atoms): 14 s on 4 vCPUs (Intel Xeon).", "r²SCAN+U+rVV10 single point, 11 runs: from 8 s (78 atoms, 12 k-points, light settings) to 32 s (156 atoms, 6 k-points, spin-polarised, light settings) on 16 vCPUs, summing to 3.0 min.", "r²SCAN+U+rVV10 relaxation, 4 runs (78 atoms, spin-polarised): from 30 s (12 k-points, 6 steps) to 2.5 min (72 k-points, 2 steps) on 16 vCPUs, summing to 4.6 min.", "r²SCAN+U+rVV10 single point with band energies, 2 runs (78 atoms, 72 k-points, spin-polarised): 96 s (bands at 69 k-points) and 2.0 min (bands at 31 k-points) on 16 vCPUs.", "Together these used 3.0 vCPU-hours."]}}